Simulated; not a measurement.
{"material": "Pb(111) on Ti-ended TiB₂(0001) (aluminium diboride structure)", "family": "metal films on borides", "design": {"metal": "Pb(111)", "substrate": "TiB2(0001):Ti"}, "interface": "Pb(111) on Ti-ended TiB₂(0001) (aluminium diboride structure)", "metal_structure": "fcc", "model": "A clean film on a clean face, at 0 K. It is strained to a common cell with at least six of its atoms to a layer, and never to a smaller one or a multiple of that, even where the two lattices match, so it usually meets the face at many different sites. The work of adhesion is the work to part them, or twice the metal's surface energy if that is less. The contact angle follows from it by the Young–Dupré equation.", "method": "r²SCAN+rVV10 with PAW at 450 eV, in the DFT code. The learned potential PET-MAD searched for the face's reconstruction and the film's placing, and DFT relaxed the lowest that it found, with the ceramic's lower half held and the film's outer layers rigid. There is no dipole correction. Each material's crystal and surface energy, and an insulator's band edges, were calculated once beforehand, and aren't among this design's timed runs.", "check_against_measurements": {"summary": "The work of adhesion was compared with published wetting, mostly read at second hand (Samsonov 1973, Passerone 2006 and 2007, and others). Nearly all is of liquid drops, whose works were divided by 0.78, the median ratio of the liquids' measured tensions to the calculated surface energies. On 18 pairs, changes were 1.21 J/m² off, against 1.36 for predicting none. All 18 were calculated to wet fully, though 13 were measured at over 90°, perhaps on oxidised faces. Each value is then twice the metal's surface energy, whatever the substrate. With one disputed pair, Cu on TiB₂, the method is no better than predicting no change. The height is unchecked. Those pairs are all on TiB₂, ZrB₂ and HfB₂, so the other borides are unchecked, as are films of Sb, Bi and compounds.", "properties": {"work of adhesion": {"bar": "missed, with an error in a change of 1.21 J/m² where at most 0.45 was allowed, and 55% of signs right where 80% were needed", "least_change_taken_as_resolved": "1.3 J/m²"}}}, "work_of_adhesion_J_per_m2": 0.93, "work_to_part_J_per_m2": 2.89, "work_to_part_before_sides_relax_J_per_m2": 3.2, "work_to_part_by_PET_MAD_J_per_m2": 2.67, "given_back_as_sides_relax_J_per_m2": {"film": 0.3, "ceramic": 0.01}, "contact_angle_degrees": 0, "metal_surface_energy_J_per_m2": 0.47, "ceramic_surface_energy_mean_of_both_faces_J_per_m2": 4.68, "first_layer_above_highest_ceramic_atom_angstrom": 2.46, "first_layer_to_nearest_ceramic_atom": {"Pb–Ti": {"least_angstrom": 2.73, "mean_angstrom": 2.83, "film_atoms": 7, "film_atoms_near_the_least": 7, "near_means_within_angstrom": 0.35}, "Pb–B": {"least_angstrom": 3.97, "mean_angstrom": 4.07, "film_atoms": 7, "film_atoms_near_the_least": 7, "near_means_within_angstrom": 0.35}}, "in_the_top_angstrom_of_a_cell_of_the_bare_face": "1 Ti", "area_angstrom2": 71.2, "film_principal_strains": [-0.0216, -0.0216], "angle_as_laid_between_film_shortest_in_plane_bond_and_face_shortest_repeat_degrees": 19.1, "k_mesh": [3, 3, 1], "structure_relaxed_by_PET_MAD": {"cell_angstrom": [[9.068, 0.0, 0.0], [4.534, 7.853, 0.0], [0.0, 0.0, 30.588]], "elements": ["Ti", "Ti", "Ti", "Ti", "Ti", "Ti", "Ti", "Ti", "Ti", "B", "B", "B", "B", "B", "B", "B", "B", "B", "B", "B", "B", "B", "B", "B", "B", "B", "B", "Ti", "Ti", "Ti", "Ti", "Ti", "Ti", "Ti", "Ti", "Ti", "B", "B", "B", "B", "B", "B", "B", "B", "B", "B", "B", "B", "B", "B", "B", "B", "B", "B", "Ti", "Ti", "Ti", "Ti", "Ti", "Ti", "Ti", "Ti", "Ti", "B", "B", "B", "B", "B", "B", "B", "B", "B", "B", "B", "B", "B", "B", "B", "B", "B", "B", "Pb", "Pb", "Pb", "Pb", "Pb", "Pb", "Pb", "Pb", "Pb", "Pb", "Pb", "Pb", "Pb", "Pb", "Pb", "Pb", "Pb", "Pb", "Pb", "Pb", "Pb", "Pb", "Pb", "Pb", "Pb", "Pb", "Pb", "Pb"], "positions_angstrom": [[4.571, 7.847, 13.444], [1.495, 2.644, 13.445], [3.061, 5.29, 13.412], [7.549, 7.836, 13.436], [4.478, 2.632, 13.39], [6.083, 5.184, 13.388], [10.557, 7.877, 13.443], [7.534, 2.582, 13.438], [9.098, 5.236, 13.442], [4.547, 6.115, 11.867], [1.51, 0.874, 11.876], [3.012, 3.503, 11.867], [7.568, 6.101, 11.877], [4.522, 0.873, 11.876], [6.045, 3.479, 11.866], [10.584, 6.12, 11.88], [7.556, 0.873, 11.878], [9.07, 3.489, 11.878], [6.055, 6.976, 11.875], [3.007, 1.748, 11.875], [4.534, 4.367, 11.865], [9.069, 6.982, 11.875], [6.036, 1.741, 11.872], [7.568, 4.35, 11.87], [12.097, 6.993, 11.875], [9.067, 1.744, 11.884], [10.581, 4.374, 11.876], [0.002, 0.003, 10.265], [1.509, 2.62, 10.266], [3.023, 5.241, 10.267], [3.022, 0.0, 10.267], [4.53, 2.618, 10.268], [6.05, 5.235, 10.268], [6.045, 0.002, 10.266], [7.558, 2.616, 10.265], [9.071, 5.236, 10.267], [4.534, 6.108, 8.652], [1.511, 0.872, 8.652], [3.022, 3.49, 8.652], [7.556, 6.108, 8.652], [4.534, 0.872, 8.652], [6.045, 3.49, 8.652], [10.579, 6.108, 8.652], [7.556, 0.872, 8.652], [9.068, 3.49, 8.652], [6.045, 6.98, 8.652], [3.023, 1.745, 8.652], [4.534, 4.363, 8.652], [9.068, 6.98, 8.652], [6.045, 1.745, 8.652], [7.556, 4.363, 8.652], [12.09, 6.98, 8.652], [9.068, 1.745, 8.652], [10.579, 4.363, 8.652], [0.0, 0.0, 6.996], [1.511, 2.618, 6.996], [3.022, 5.235, 6.996], [3.022, 0.0, 6.996], [4.534, 2.618, 6.996], [6.045, 5.235, 6.996], [6.045, 0.0, 6.996], [7.556, 2.618, 6.996], [9.068, 5.235, 6.996], [4.534, 6.108, 5.5], [1.511, 0.872, 5.5], [3.022, 3.49, 5.5], [7.556, 6.108, 5.5], [4.534, 0.872, 5.5], [6.045, 3.49, 5.5], [10.579, 6.108, 5.5], [7.556, 0.872, 5.5], [9.068, 3.49, 5.5], [6.045, 6.98, 5.5], [3.023, 1.745, 5.5], [4.534, 4.363, 5.5], [9.068, 6.98, 5.5], [6.045, 1.745, 5.5], [7.556, 4.363, 5.5], [12.09, 6.98, 5.5], [9.068, 1.745, 5.5], [10.579, 4.363, 5.5], [15.497, 9.006, 15.946], [12.116, 7.961, 15.937], [18.041, 6.947, 15.947], [14.489, 5.927, 15.954], [16.079, 12.105, 15.935], [21.967, 11.63, 15.929], [19.069, 10.303, 15.961], [15.542, 9.161, 19.102], [12.295, 8.068, 19.101], [9.069, 6.944, 19.095], [14.878, 5.834, 19.089], [16.177, 12.526, 19.067], [12.97, 11.443, 19.085], [18.81, 10.305, 19.11], [17.556, 9.133, 22.227], [14.318, 8.012, 22.227], [11.079, 6.89, 22.227], [7.841, 5.768, 22.227], [18.204, 12.499, 22.227], [14.966, 11.377, 22.227], [11.727, 10.255, 22.227], [13.67, 9.881, 25.088], [10.432, 8.76, 25.088], [16.261, 7.638, 25.088], [13.022, 6.516, 25.088], [14.318, 13.247, 25.088], [20.147, 12.125, 25.088], [16.909, 11.003, 25.088]]}, "structure_relaxed_by_DFT": {"cell_angstrom": [[9.068, 0.0, 0.0], [4.534, 7.853, 0.0], [0.0, 0.0, 30.588]], "elements": ["Ti", "Ti", "Ti", "Ti", "Ti", "Ti", "Ti", "Ti", "Ti", "B", "B", "B", "B", "B", "B", "B", "B", "B", "B", "B", "B", "B", "B", "B", "B", "B", "B", "Ti", "Ti", "Ti", "Ti", "Ti", "Ti", "Ti", "Ti", "Ti", "B", "B", "B", "B", "B", "B", "B", "B", "B", "B", "B", "B", "B", "B", "B", "B", "B", "B", "Ti", "Ti", "Ti", "Ti", "Ti", "Ti", "Ti", "Ti", "Ti", "B", "B", "B", "B", "B", "B", "B", "B", "B", "B", "B", "B", "B", "B", "B", "B", "B", "B", "Pb", "Pb", "Pb", "Pb", "Pb", "Pb", "Pb", "Pb", "Pb", "Pb", "Pb", "Pb", "Pb", "Pb", "Pb", "Pb", "Pb", "Pb", "Pb", "Pb", "Pb", "Pb", "Pb", "Pb", "Pb", "Pb", "Pb", "Pb"], "positions_angstrom": [[4.559, 7.846, 13.431], [1.5, 2.64, 13.43], [3.048, 5.274, 13.398], [7.549, 7.842, 13.423], [4.489, 2.625, 13.386], [6.07, 5.198, 13.387], [10.569, 7.868, 13.429], [7.538, 2.594, 13.429], [9.082, 5.236, 13.429], [4.544, 6.113, 11.879], [1.51, 0.873, 11.887], [3.012, 3.499, 11.878], [7.564, 6.102, 11.888], [4.524, 0.872, 11.887], [6.044, 3.48, 11.878], [10.582, 6.116, 11.89], [7.556, 0.873, 11.889], [9.068, 3.489, 11.889], [6.053, 6.978, 11.885], [3.01, 1.747, 11.885], [4.534, 4.364, 11.878], [9.068, 6.981, 11.884], [6.038, 1.74, 11.885], [7.564, 4.352, 11.884], [12.096, 6.99, 11.886], [9.067, 1.744, 11.898], [10.578, 4.372, 11.887], [0.002, 0.002, 10.276], [1.508, 2.619, 10.276], [3.022, 5.24, 10.273], [3.022, -0.001, 10.275], [4.53, 2.616, 10.272], [6.049, 5.234, 10.271], [6.045, 0.001, 10.276], [7.557, 2.614, 10.275], [9.07, 5.235, 10.276], [4.534, 6.108, 8.652], [1.511, 0.872, 8.652], [3.022, 3.49, 8.652], [7.556, 6.108, 8.652], [4.534, 0.872, 8.652], [6.045, 3.49, 8.652], [10.579, 6.108, 8.652], [7.556, 0.872, 8.652], [9.068, 3.49, 8.652], [6.045, 6.98, 8.652], [3.023, 1.745, 8.652], [4.534, 4.363, 8.652], [9.068, 6.98, 8.652], [6.045, 1.745, 8.652], [7.556, 4.363, 8.652], [12.09, 6.98, 8.652], [9.068, 1.745, 8.652], [10.579, 4.363, 8.652], [0.0, 0.0, 6.996], [1.511, 2.618, 6.996], [3.022, 5.235, 6.996], [3.022, 0.0, 6.996], [4.534, 2.618, 6.996], [6.045, 5.235, 6.996], [6.045, 0.0, 6.996], [7.556, 2.618, 6.996], [9.068, 5.235, 6.996], [4.534, 6.108, 5.5], [1.511, 0.872, 5.5], [3.022, 3.49, 5.5], [7.556, 6.108, 5.5], [4.534, 0.872, 5.5], [6.045, 3.49, 5.5], [10.579, 6.108, 5.5], [7.556, 0.872, 5.5], [9.068, 3.49, 5.5], [6.045, 6.98, 5.5], [3.023, 1.745, 5.5], [4.534, 4.363, 5.5], [9.068, 6.98, 5.5], [6.045, 1.745, 5.5], [7.556, 4.363, 5.5], [12.09, 6.98, 5.5], [9.068, 1.745, 5.5], [10.579, 4.363, 5.5], [15.489, 8.997, 15.872], [12.13, 8.013, 15.889], [18.07, 6.969, 15.858], [14.48, 5.948, 15.929], [16.088, 12.092, 15.889], [22.012, 11.624, 15.878], [19.114, 10.372, 15.911], [15.554, 9.31, 18.985], [12.322, 8.222, 19.012], [9.093, 7.074, 18.955], [14.91, 5.971, 19.054], [16.202, 12.684, 18.986], [12.984, 11.575, 19.008], [18.821, 10.434, 19.038], [17.533, 9.064, 21.995], [14.294, 7.942, 21.995], [11.056, 6.821, 21.995], [7.817, 5.699, 21.995], [18.18, 12.43, 21.995], [14.942, 11.308, 21.995], [11.704, 10.186, 21.995], [13.646, 9.812, 24.855], [10.408, 8.69, 24.855], [16.237, 7.569, 24.855], [12.999, 6.447, 24.855], [14.294, 13.178, 24.855], [20.123, 12.056, 24.855], [16.885, 10.934, 24.855]]}, "work_of_adhesion_is_capped": "The calculated work to part is larger than the metal's own work of cohesion, so the work of adhesion is the latter. The work to part is the interface's, and a margin of under about 0.1 J/m² doesn't settle which would break first.", "run_times": ["search of a film's placings with PET-MAD (109 atoms): 55 s on 16 vCPUs (AMD EPYC).", "r²SCAN+rVV10 relaxation of a slab, 6 runs (28 to 109 atoms): 26 to 530 s each on 16 vCPUs (AMD EPYC, Intel Xeon)."]}